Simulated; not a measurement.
{"material": "amorphous Si₀.₈Mg₀.₂O₁.₈ on GaN", "family": "amorphous insulators on GaN and silicon carbide", "design": {"channel": "GaN", "host": "Si", "guest": "Mg", "share": 0.2, "nitrogen": 0}, "what": "one periodic stack of amorphous Si₀.₈Mg₀.₂O₁.₈ and GaN(0001), with two interfaces", "formula": "Ga120Mg9H18N120O90Si36", "method": "Quenched from the melt with the learned potential PET-MAD, and partly relaxed in r²SCAN with the channel's inner planes held. The barriers use this stack's line-up, HSE06 edges for the channel, and dielectric-dependent PBE0 edges for the vibrating glass. The channel is two mirrored halves, whose backs are capped with hydrogen and face each other across a gap.", "check_against_measurements": {"summary": "Barriers for holes were compared with 18 photoemission values from three groups, mostly of simple oxides on GaN. A change of insulator within one group's values was 0.63 eV off, against 1.03 eV for predicting no change, but among the metal oxides alone it was hardly better than predicting no change. Barriers for electrons failed the same check (1.6 eV off, no better than no change), and oxynitrides, the interface's own dipole and the other properties are unchecked.", "properties": {"barrier for holes": {"bar": "missed, with an error in a change of 0.63 eV, where 0.5 was allowed and predicting no change gives 1.03", "least_change_taken_as_resolved": "0.65 eV"}}, "failed": {"barrier for electrons": "an error in a change of 1.63 eV, against a bar of 0.50 and 1.60 for predicting no change"}}, "known_limit": "Against 12 measured cases on GaN and SiC, ten of this method's conduction edges were within about 0.8 eV, as often high as low. MgO's was about 3 eV too low, and that of an oxide of Al and Ti 1.5 eV too high. So a change in the barrier for electrons between insulators was no better than predicting none.", "caveats": ["By our own rule, a cell is partly crystallised if its cations' strongest Bragg peak is over half a perfect crystal's. Glassy ones have 0.15 to 0.4 of it, and some lie between.", "The hybrid's gaps of these glasses can miss those of real films by about 2 eV either way. Silica's is 9.9 eV against a measured 8.9 (Afanas'ev and Stesmans, 2000), and MgO's barriers on GaN are 2.3 eV for holes and 0.1 for electrons, against a measured 1.2 and 2.8 (Supardan and colleagues, 2019)."], "against_photoemission": "This very pair wasn't compared. In the check's SiO₂ on GaN, the barrier for holes is within 0.1 eV of the median of 2 series of measurements (whose values span 1.2 eV). This design may miss by another amount.", "quench_ps": 13.8, "partly_crystallised": false, "strongest_bragg_peak_of_the_cations": 0.215, "barriers_ev": {"electrons": 3.439, "holes": 2.114}, "r2scan_gap_at_one_k_point_ev": 1.29, "largest_force_left_ev_angstrom": 0.073, "structure_from_learned_potential": {"lattice_angstrom": [[9.567, 5.524, 0.0], [-9.567, 5.524, 0.0], [0.0, 0.0, 47.672]], "sites_fractional": [["Ga", 0.9965, 0.5024, 0.5893], ["Ga", 0.1656, 0.8293, 0.589], ["Ga", 0.9961, 0.9963, 0.5924], ["Ga", 0.1598, 0.331, 0.5913], ["Ga", 0.3265, 0.6597, 0.5875], ["Ga", 0.3279, 0.1636, 0.5817], ["Ga", 0.491, 0.4946, 0.5866], ["Ga", 0.6657, 0.8298, 0.5838], ["Ga", 0.5061, 0.0012, 0.5905], ["Ga", 0.6624, 0.335, 0.5892], ["Ga", 0.8323, 0.6696, 0.588], ["Ga", 0.8332, 0.1681, 0.5912], ["N", 0.1652, 0.6649, 0.5741], ["N", 0.3368, 0.999, 0.5765], ["N", 0.1615, 0.1638, 0.5752], ["N", 0.3261, 0.492, 0.5743], ["N", 0.4967, 0.83, 0.5757], ["N", 0.4948, 0.3312, 0.5739], ["N", 0.6578, 0.6597, 0.574], ["N", 0.8308, 0.9978, 0.5757], ["N", 0.6678, 0.1705, 0.5762], ["N", 0.8265, 0.5005, 0.5751], ["N", 0.0022, 0.8362, 0.5755], ["N", 0.9973, 0.3359, 0.5757], ["Ga", 0.1657, 0.6656, 0.5339], ["Ga", 0.3339, 0.9979, 0.534], ["Ga", 0.1638, 0.1667, 0.5341], ["Ga", 0.3313, 0.4979, 0.5339], ["Ga", 0.4986, 0.8328, 0.534], ["Ga", 0.501, 0.3342, 0.5329], ["Ga", 0.666, 0.6653, 0.5331], ["Ga", 0.8348, 0.0015, 0.5344], ["Ga", 0.668, 0.1677, 0.535], ["Ga", 0.833, 0.5001, 0.5344], ["Ga", 0.0008, 0.8348, 0.5347], ["Ga", 0.9999, 0.3342, 0.5351], ["N", 0.0, 0.5, 0.5206], ["N", 0.1667, 0.8333, 0.5206], ["N", 0.0, 0.0, 0.5206], ["N", 0.1667, 0.3333, 0.5206], ["N", 0.3333, 0.6667, 0.5206], ["N", 0.3333, 0.1667, 0.5206], ["N", 0.5, 0.5, 0.5206], ["N", 0.6667, 0.8333, 0.5206], ["N", 0.5, 0.0, 0.5206], ["N", 0.6667, 0.3333, 0.5206], ["N", 0.8333, 0.6667, 0.5206], ["N", 0.8333, 0.1667, 0.5206], ["Ga", 0.0, 0.5, 0.4796], ["Ga", 0.1667, 0.8333, 0.4796], ["Ga", 0.0, 0.0, 0.4796], ["Ga", 0.1667, 0.3333, 0.4796], ["Ga", 0.3333, 0.6667, 0.4796], ["Ga", 0.3333, 0.1667, 0.4796], ["Ga", 0.5, 0.5, 0.4796], ["Ga", 0.6667, 0.8333, 0.4796], ["Ga", 0.5, 0.0, 0.4796], ["Ga", 0.6667, 0.3333, 0.4796], ["Ga", 0.8333, 0.6667, 0.4796], ["Ga", 0.8333, 0.1667, 0.4796], ["N", 0.1667, 0.6667, 0.4662], ["N", 0.3333, 1.0, 0.4662], ["N", 0.1667, 0.1667, 0.4662], ["N", 0.3333, 0.5, 0.4662], ["N", 0.5, 0.8333, 0.4662], ["N", 0.5, 0.3333, 0.4662], ["N", 0.6667, 0.6667, 0.4662], ["N", 0.8333, 1.0, 0.4662], ["N", 0.6667, 0.1667, 0.4662], ["N", 0.8333, 0.5, 0.4662], ["N", 0.0, 0.8333, 0.4662], ["N", 1.0, 0.3333, 0.4662], ["Ga", 0.1667, 0.6667, 0.4251], ["Ga", 0.3333, 1.0, 0.4251], ["Ga", 0.1667, 0.1667, 0.4251], ["Ga", 0.3333, 0.5, 0.4251], ["Ga", 0.5, 0.8333, 0.4251], ["Ga", 0.5, 0.3333, 0.4251], ["Ga", 0.6667, 0.6667, 0.4251], ["Ga", 0.8333, 1.0, 0.4251], ["Ga", 0.6667, 0.1667, 0.4251], ["Ga", 0.8333, 0.5, 0.4251], ["Ga", 0.0, 0.8333, 0.4251], ["Ga", 1.0, 0.3333, 0.4251], ["N", 0.0, 0.5, 0.4117], ["N", 0.1667, 0.8333, 0.4117], ["N", 0.0, 0.0, 0.4117], ["N", 0.1667, 0.3333, 0.4117], ["N", 0.3333, 0.6667, 0.4117], ["N", 0.3333, 0.1667, 0.4117], ["N", 0.5, 0.5, 0.4117], ["N", 0.6667, 0.8333, 0.4117], ["N", 0.5, 0.0, 0.4117], ["N", 0.6667, 0.3333, 0.4117], ["N", 0.8333, 0.6667, 0.4117], ["N", 0.8333, 0.1667, 0.4117], ["Ga", 0.0, 0.5, 0.3706], ["Ga", 0.1667, 0.8333, 0.3706], ["Ga", 0.0, 0.0, 0.3706], ["Ga", 0.1667, 0.3333, 0.3706], ["Ga", 0.3333, 0.6667, 0.3706], ["Ga", 0.3333, 0.1667, 0.3706], ["Ga", 0.5, 0.5, 0.3706], ["Ga", 0.6667, 0.8333, 0.3706], ["Ga", 0.5, 0.0, 0.3706], ["Ga", 0.6667, 0.3333, 0.3706], ["Ga", 0.8333, 0.6667, 0.3706], ["Ga", 0.8333, 0.1667, 0.3706], ["N", 0.1667, 0.6667, 0.3572], ["N", 0.3333, 1.0, 0.3572], ["N", 0.1667, 0.1667, 0.3572], ["N", 0.3333, 0.5, 0.3572], ["N", 0.5, 0.8333, 0.3572], ["N", 0.5, 0.3333, 0.3572], ["N", 0.6667, 0.6667, 0.3572], ["N", 0.8333, 1.0, 0.3572], ["N", 0.6667, 0.1667, 0.3572], ["N", 0.8333, 0.5, 0.3572], ["N", 0.0, 0.8333, 0.3572], ["N", 1.0, 0.3333, 0.3572], ["H", 0.3333, 1.0, 0.3358], ["H", 0.1667, 0.1667, 0.3358], ["H", 0.3333, 0.5, 0.3358], ["H", 0.5, 0.8333, 0.3358], ["H", 0.6667, 0.6667, 0.3358], ["H", 0.6667, 0.1667, 0.3358], ["H", 0.8333, 0.5, 0.3358], ["H", 0.0, 0.8333, 0.3358], ["H", 1.0, 0.3333, 0.3358], ["Ga", 0.0011, 0.5049, 0.0], ["Ga", 0.1753, 0.8337, 0.001], ["Ga", 0.0032, 0.9957, 0.0007], ["Ga", 0.1742, 0.3356, 0.9983], ["Ga", 0.3338, 0.6614, 0.0015], ["Ga", 0.335, 0.1687, 0.0067], ["Ga", 0.5049, 0.5042, 0.0004], ["Ga", 0.6699, 0.8341, 0.9987], ["Ga", 0.5066, 0.9999, 0.0003], ["Ga", 0.6675, 0.3329, 0.9985], ["Ga", 0.8335, 0.6664, 0.0037], ["Ga", 0.8374, 0.1673, 0.0001], ["N", 0.1685, 0.6646, 0.0145], ["N", 0.3397, 0.0039, 0.0141], ["N", 0.1667, 0.1667, 0.0137], ["N", 0.3362, 0.4972, 0.015], ["N", 0.5016, 0.8305, 0.0132], ["N", 0.5031, 0.3354, 0.0134], ["N", 0.6682, 0.67, 0.0144], ["N", 0.8379, 0.0002, 0.0131], ["N", 0.6706, 0.1688, 0.0131], ["N", 0.8322, 0.4959, 0.014], ["N", 0.0071, 0.8318, 0.0144], ["N", 0.0062, 0.3376, 0.0116], ["Ga", 0.1667, 0.6658, 0.0549], ["Ga", 0.3342, 0.9991, 0.0554], ["Ga", 0.1652, 0.1673, 0.055], ["Ga", 0.3334, 0.4993, 0.0548], ["Ga", 0.5004, 0.8323, 0.0542], ["Ga", 0.5024, 0.3356, 0.0549], ["Ga", 0.6661, 0.6676, 0.0548], ["Ga", 0.8334, 0.9996, 0.0541], ["Ga", 0.6674, 0.1674, 0.0541], ["Ga", 0.8334, 0.4987, 0.0547], ["Ga", 0.0014, 0.8335, 0.0549], ["Ga", 0.0016, 0.3345, 0.0535], ["N", 0.0, 0.5, 0.0679], ["N", 0.1667, 0.8333, 0.0679], ["N", 0.0, 0.0, 0.0679], ["N", 0.1667, 0.3333, 0.0679], ["N", 0.3333, 0.6667, 0.0679], ["N", 0.3333, 0.1667, 0.0679], ["N", 0.5, 0.5, 0.0679], ["N", 0.6667, 0.8333, 0.0679], ["N", 0.5, 0.0, 0.0679], ["N", 0.6667, 0.3333, 0.0679], ["N", 0.8333, 0.6667, 0.0679], ["N", 0.8333, 0.1667, 0.0679], ["Ga", 0.0, 0.5, 0.109], ["Ga", 0.1667, 0.8333, 0.109], ["Ga", 0.0, 0.0, 0.109], ["Ga", 0.1667, 0.3333, 0.109], ["Ga", 0.3333, 0.6667, 0.109], ["Ga", 0.3333, 0.1667, 0.109], ["Ga", 0.5, 0.5, 0.109], ["Ga", 0.6667, 0.8333, 0.109], ["Ga", 0.5, 0.0, 0.109], ["Ga", 0.6667, 0.3333, 0.109], ["Ga", 0.8333, 0.6667, 0.109], ["Ga", 0.8333, 0.1667, 0.109], ["N", 0.1667, 0.6667, 0.1224], ["N", 0.3333, 1.0, 0.1224], ["N", 0.1667, 0.1667, 0.1224], ["N", 0.3333, 0.5, 0.1224], ["N", 0.5, 0.8333, 0.1224], ["N", 0.5, 0.3333, 0.1224], ["N", 0.6667, 0.6667, 0.1224], ["N", 0.8333, 1.0, 0.1224], ["N", 0.6667, 0.1667, 0.1224], ["N", 0.8333, 0.5, 0.1224], ["N", 0.0, 0.8333, 0.1224], ["N", 1.0, 0.3333, 0.1224], ["Ga", 0.1667, 0.6667, 0.1634], ["Ga", 0.3333, 1.0, 0.1634], ["Ga", 0.1667, 0.1667, 0.1634], ["Ga", 0.3333, 0.5, 0.1634], ["Ga", 0.5, 0.8333, 0.1634], ["Ga", 0.5, 0.3333, 0.1634], ["Ga", 0.6667, 0.6667, 0.1634], ["Ga", 0.8333, 1.0, 0.1634], ["Ga", 0.6667, 0.1667, 0.1634], ["Ga", 0.8333, 0.5, 0.1634], ["Ga", 0.0, 0.8333, 0.1634], ["Ga", 1.0, 0.3333, 0.1634], ["N", 0.0, 0.5, 0.1769], ["N", 0.1667, 0.8333, 0.1769], ["N", 0.0, 0.0, 0.1769], ["N", 0.1667, 0.3333, 0.1769], ["N", 0.3333, 0.6667, 0.1769], ["N", 0.3333, 0.1667, 0.1769], ["N", 0.5, 0.5, 0.1769], ["N", 0.6667, 0.8333, 0.1769], ["N", 0.5, 0.0, 0.1769], ["N", 0.6667, 0.3333, 0.1769], ["N", 0.8333, 0.6667, 0.1769], ["N", 0.8333, 0.1667, 0.1769], ["Ga", 0.0, 0.5, 0.2179], ["Ga", 0.1667, 0.8333, 0.2179], ["Ga", 0.0, 0.0, 0.2179], ["Ga", 0.1667, 0.3333, 0.2179], ["Ga", 0.3333, 0.6667, 0.2179], ["Ga", 0.3333, 0.1667, 0.2179], ["Ga", 0.5, 0.5, 0.2179], ["Ga", 0.6667, 0.8333, 0.2179], ["Ga", 0.5, 0.0, 0.2179], ["Ga", 0.6667, 0.3333, 0.2179], ["Ga", 0.8333, 0.6667, 0.2179], ["Ga", 0.8333, 0.1667, 0.2179], ["N", 0.1667, 0.6667, 0.2313], ["N", 0.3333, 1.0, 0.2313], ["N", 0.1667, 0.1667, 0.2313], ["N", 0.3333, 0.5, 0.2313], ["N", 0.5, 0.8333, 0.2313], ["N", 0.5, 0.3333, 0.2313], ["N", 0.6667, 0.6667, 0.2313], ["N", 0.8333, 1.0, 0.2313], ["N", 0.6667, 0.1667, 0.2313], ["N", 0.8333, 0.5, 0.2313], ["N", 0.0, 0.8333, 0.2313], ["N", 1.0, 0.3333, 0.2313], ["H", 0.3333, 1.0, 0.2527], ["H", 0.1667, 0.1667, 0.2527], ["H", 0.3333, 0.5, 0.2527], ["H", 0.5, 0.8333, 0.2527], ["H", 0.6667, 0.6667, 0.2527], ["H", 0.6667, 0.1667, 0.2527], ["H", 0.8333, 0.5, 0.2527], ["H", 0.0, 0.8333, 0.2527], ["H", 1.0, 0.3333, 0.2527], ["O", 0.3452, 0.7965, 0.9224], ["O", 0.3339, 0.1102, 0.6997], ["O", 0.8449, 0.1736, 0.9624], ["O", 0.6854, 0.8556, 0.9608], ["Si", 0.61, 0.6328, 0.791], ["Mg", 0.4566, 0.3489, 0.8736], ["Mg", 0.262, 0.733, 0.8854], ["Si", 0.8242, 0.7153, 0.6539], ["O", 0.5285, 0.5443, 0.8749], ["O", 0.4699, 0.3341, 0.6719], ["O", 0.137, 0.6376, 0.6697], ["Si", 0.1933, 0.5781, 0.8047], ["Si", 0.5678, 0.0182, 0.6589], ["O", 0.6968, 0.5582, 0.6614], ["O", 0.5637, 0.2715, 0.7851], ["O", 0.2044, 0.8471, 0.7077], ["Si", 0.8322, 0.925, 0.7663], ["Si", 0.7827, 0.0797, 0.8191], ["O", 0.8415, 0.492, 0.8351], ["O", 0.9988, 0.5549, 0.9609], ["O", 0.8224, 0.6629, 0.966], ["O", 0.1515, 0.6089, 0.7749], ["O", 0.063, 0.5787, 0.723], ["O", 0.214, 0.8804, 0.8855], ["O", 0.496, 0.5231, 0.9626], ["Si", 0.9021, 0.3858, 0.8341], ["O", 0.7976, 0.8201, 0.6735], ["O", 0.7248, 0.2459, 0.9201], ["O", 0.9055, 0.7338, 0.8083], ["O", 0.8148, 0.2436, 0.816], ["Mg", 0.1796, 0.6324, 0.9392], ["O", 0.2345, 0.8271, 0.9654], ["O", 0.2419, 0.3149, 0.7685], ["O", 0.2827, 0.5011, 0.8061], ["O", 0.1187, 0.3043, 0.8705], ["O", 0.5614, 0.7076, 0.7032], ["O", 0.4045, 0.9473, 0.6686], ["O", 0.9861, 0.1671, 0.6754], ["O", 0.9686, 0.7247, 0.6616], ["Si", 0.0156, 0.9178, 0.9345], ["O", 0.6547, 0.9543, 0.6765], ["O", 0.3757, 0.3236, 0.8158], ["Mg", 0.7065, 0.3025, 0.7578], ["O", 0.6373, 0.5189, 0.8096], ["O", 0.1442, 0.3072, 0.6289], ["O", 0.3235, 0.52, 0.7313], ["O", 0.9885, 0.9483, 0.7741], ["Si", 0.45, 0.2717, 0.703], ["O", 0.7403, 0.0225, 0.9147], ["O", 0.5376, 0.2744, 0.8415], ["O", 0.0462, 0.9892, 0.9641], ["O", 0.2213, 0.3423, 0.9608], ["Si", 0.0382, 0.3741, 0.8877], ["O", 0.9026, 0.3392, 0.867], ["O", 0.088, 0.0479, 0.855], ["O", 0.9686, 0.2705, 0.9144], ["Si", 0.4703, 0.629, 0.8924], ["O", 0.1784, 0.8123, 0.6262], ["O", 0.5962, 0.2911, 0.7169], ["O", 0.5551, 0.7031, 0.8119], ["O", 0.883, 0.0977, 0.8473], ["O", 0.0626, 0.4858, 0.8251], ["Si", 0.455, 0.1156, 0.8557], ["O", 0.3617, 0.0458, 0.9297], ["O", 0.5789, 0.3739, 0.9053], ["O", 0.3997, 0.3426, 0.7252], ["Si", 0.4076, 0.5801, 0.6441], ["Si", 0.0118, 0.8219, 0.7823], ["Mg", 0.8677, 0.1085, 0.7071], ["O", 0.9749, 0.5439, 0.625], ["Mg", 0.7102, 0.583, 0.8923], ["O", 0.5015, 0.5223, 0.7677], ["O", 0.8092, 0.7387, 0.621], ["O", 0.3523, 0.147, 0.878], ["Si", 0.0155, 0.581, 0.7551], ["Si", 0.0677, 0.6792, 0.6444], ["O", 0.1074, 0.2361, 0.8174], ["Si", 0.9107, 0.6598, 0.8367], ["Si", 0.2253, 0.8478, 0.8223], ["O", 0.3323, 0.7176, 0.7054], ["O", 0.3032, 0.6044, 0.964], ["O", 0.8829, 0.4488, 0.7665], ["O", 0.5544, 0.7272, 0.648], ["O", 0.5118, 0.9902, 0.9625], ["O", 0.347, 0.5205, 0.6749], ["O", 0.8271, 0.977, 0.7361], ["Si", 0.9136, 0.6251, 0.9462], ["Si", 0.0016, 0.1707, 0.6422], ["O", 0.6129, 0.7448, 0.9089], ["O", 0.8663, 0.8781, 0.9207], ["Si", 0.6772, 0.3589, 0.9279], ["Mg", 0.0379, 0.8779, 0.8727], ["Si", 0.3919, 0.6131, 0.7038], ["O", 0.0073, 0.0339, 0.6291], ["O", 0.121, 0.5355, 0.8982], ["Si", 0.3702, 0.9159, 0.9447], ["O", 0.4707, 0.481, 0.6283], ["Mg", 0.4898, 0.7904, 0.8343], ["Si", 0.72, 0.8732, 0.9286], ["O", 0.7319, 0.7563, 0.772], ["O", 0.1273, 0.0217, 0.9111], ["Si", 0.6333, 0.1673, 0.7083], ["O", 0.6447, 0.1722, 0.6742], ["O", 0.5673, 0.0032, 0.6259], ["O", 0.6361, 0.9859, 0.8348], ["O", 0.6466, 0.3463, 0.9609], ["Si", 0.2722, 0.0251, 0.9018], ["O", 0.0869, 0.7505, 0.8423], ["O", 0.9986, 0.7195, 0.7574], ["O", 0.5422, 0.0783, 0.876], ["Si", 0.3481, 0.4933, 0.9504], ["Si", 0.3691, 0.4253, 0.7487], ["Si", 0.57, 0.425, 0.6469], ["O", 0.3523, 0.9897, 0.8348], ["Si", 0.3545, 0.9754, 0.6988], ["Si", 0.5357, 0.3485, 0.8095], ["O", 0.1713, 0.8846, 0.7946], ["Si", 0.1751, 0.69, 0.7014], ["O", 0.8602, 0.6997, 0.8654], ["O", 0.0226, 0.772, 0.9306], ["O", 0.7659, 0.2011, 0.7265], ["Si", 0.0563, 0.1679, 0.8485], ["Si", 0.6451, 0.8029, 0.6763], ["O", 0.8652, 0.171, 0.628], ["O", 0.4934, 0.0222, 0.7185], ["Mg", 0.7091, 0.0738, 0.8733], ["O", 0.36, 0.5235, 0.9165], ["O", 0.2899, 0.7393, 0.8193], ["O", 0.6105, 0.3414, 0.6254], ["O", 0.4131, 0.7054, 0.8719], ["O", 0.3114, 0.6096, 0.6241], ["O", 0.8059, 0.0174, 0.7911], ["Si", 0.8203, 0.1816, 0.9303], ["O", 0.8159, 0.5218, 0.9212], ["Si", 0.2516, 0.341, 0.8019]]}, "structure_after_r2scan": {"lattice_angstrom": [[9.567, 5.524, 0.0], [-9.567, 5.524, 0.0], [0.0, 0.0, 47.672]], "sites_fractional": [["Ga", 0.996, 0.5035, 0.589], ["Ga", 0.1659, 0.8296, 0.589], ["Ga", 0.9959, 0.997, 0.5922], ["Ga", 0.1598, 0.3314, 0.5912], ["Ga", 0.3268, 0.6598, 0.5876], ["Ga", 0.3276, 0.1638, 0.5822], ["Ga", 0.4911, 0.4945, 0.5866], ["Ga", 0.6663, 0.8297, 0.585], ["Ga", 0.5061, 0.0009, 0.59], ["Ga", 0.6628, 0.3354, 0.5888], ["Ga", 0.832, 0.6702, 0.5881], ["Ga", 0.8336, 0.1683, 0.5911], ["N", 0.1658, 0.6653, 0.5741], ["N", 0.3367, 0.9993, 0.5764], ["N", 0.1614, 0.1642, 0.5752], ["N", 0.3265, 0.4923, 0.5743], ["N", 0.4974, 0.8298, 0.5757], ["N", 0.4946, 0.3311, 0.5739], ["N", 0.6577, 0.6599, 0.574], ["N", 0.8305, 0.9978, 0.5757], ["N", 0.668, 0.1708, 0.576], ["N", 0.8263, 0.5011, 0.5749], ["N", 0.0022, 0.8364, 0.5755], ["N", 0.9976, 0.3371, 0.5757], ["Ga", 0.1659, 0.6657, 0.534], ["Ga", 0.3338, 0.9981, 0.5341], ["Ga", 0.1639, 0.1667, 0.5342], ["Ga", 0.3314, 0.498, 0.534], ["Ga", 0.499, 0.8326, 0.5342], ["Ga", 0.5008, 0.3342, 0.5331], ["Ga", 0.6659, 0.6655, 0.5333], ["Ga", 0.8343, 0.0011, 0.5346], ["Ga", 0.6682, 0.1679, 0.535], ["Ga", 0.8329, 0.5003, 0.5343], ["Ga", 0.0007, 0.8348, 0.5348], ["Ga", 1.0, 0.3344, 0.5351], ["N", 0.0, 0.5, 0.5206], ["N", 0.1667, 0.8333, 0.5206], ["N", 0.0, 0.0, 0.5206], ["N", 0.1667, 0.3333, 0.5206], ["N", 0.3333, 0.6667, 0.5206], ["N", 0.3333, 0.1667, 0.5206], ["N", 0.5, 0.5, 0.5206], ["N", 0.6667, 0.8333, 0.5206], ["N", 0.5, 0.0, 0.5206], ["N", 0.6667, 0.3333, 0.5206], ["N", 0.8333, 0.6667, 0.5206], ["N", 0.8333, 0.1667, 0.5206], ["Ga", 0.0, 0.5, 0.4796], ["Ga", 0.1667, 0.8333, 0.4796], ["Ga", 0.0, 0.0, 0.4796], ["Ga", 0.1667, 0.3333, 0.4796], ["Ga", 0.3333, 0.6667, 0.4796], ["Ga", 0.3333, 0.1667, 0.4796], ["Ga", 0.5, 0.5, 0.4796], ["Ga", 0.6667, 0.8333, 0.4796], ["Ga", 0.5, 0.0, 0.4796], ["Ga", 0.6667, 0.3333, 0.4796], ["Ga", 0.8333, 0.6667, 0.4796], ["Ga", 0.8333, 0.1667, 0.4796], ["N", 0.1667, 0.6667, 0.4662], ["N", 0.3333, 1.0, 0.4662], ["N", 0.1667, 0.1667, 0.4662], ["N", 0.3333, 0.5, 0.4662], ["N", 0.5, 0.8333, 0.4662], ["N", 0.5, 0.3333, 0.4662], ["N", 0.6667, 0.6667, 0.4662], ["N", 0.8333, 1.0, 0.4662], ["N", 0.6667, 0.1667, 0.4662], ["N", 0.8333, 0.5, 0.4662], ["N", 0.0, 0.8333, 0.4662], ["N", 1.0, 0.3333, 0.4662], ["Ga", 0.1667, 0.6667, 0.4251], ["Ga", 0.3333, 1.0, 0.4251], ["Ga", 0.1667, 0.1667, 0.4251], ["Ga", 0.3333, 0.5, 0.4251], ["Ga", 0.5, 0.8333, 0.4251], ["Ga", 0.5, 0.3333, 0.4251], ["Ga", 0.6667, 0.6667, 0.4251], ["Ga", 0.8333, 1.0, 0.4251], ["Ga", 0.6667, 0.1667, 0.4251], ["Ga", 0.8333, 0.5, 0.4251], ["Ga", 0.0, 0.8333, 0.4251], ["Ga", 1.0, 0.3333, 0.4251], ["N", 0.0, 0.5, 0.4117], ["N", 0.1667, 0.8333, 0.4117], ["N", 0.0, 0.0, 0.4117], ["N", 0.1667, 0.3333, 0.4117], ["N", 0.3333, 0.6667, 0.4117], ["N", 0.3333, 0.1667, 0.4117], ["N", 0.5, 0.5, 0.4117], ["N", 0.6667, 0.8333, 0.4117], ["N", 0.5, 0.0, 0.4117], ["N", 0.6667, 0.3333, 0.4117], ["N", 0.8333, 0.6667, 0.4117], ["N", 0.8333, 0.1667, 0.4117], ["Ga", 0.0, 0.5, 0.3706], ["Ga", 0.1667, 0.8333, 0.3706], ["Ga", 0.0, 0.0, 0.3706], ["Ga", 0.1667, 0.3333, 0.3706], ["Ga", 0.3333, 0.6667, 0.3706], ["Ga", 0.3333, 0.1667, 0.3706], ["Ga", 0.5, 0.5, 0.3706], ["Ga", 0.6667, 0.8333, 0.3706], ["Ga", 0.5, 0.0, 0.3706], ["Ga", 0.6667, 0.3333, 0.3706], ["Ga", 0.8333, 0.6667, 0.3706], ["Ga", 0.8333, 0.1667, 0.3706], ["N", 0.1667, 0.6667, 0.3572], ["N", 0.3333, 1.0, 0.3572], ["N", 0.1667, 0.1667, 0.3572], ["N", 0.3333, 0.5, 0.3572], ["N", 0.5, 0.8333, 0.3572], ["N", 0.5, 0.3333, 0.3572], ["N", 0.6667, 0.6667, 0.3572], ["N", 0.8333, 1.0, 0.3572], ["N", 0.6667, 0.1667, 0.3572], ["N", 0.8333, 0.5, 0.3572], ["N", 0.0, 0.8333, 0.3572], ["N", 1.0, 0.3333, 0.3572], ["H", 0.3333, 1.0, 0.3358], ["H", 0.1667, 0.1667, 0.3358], ["H", 0.3333, 0.5, 0.3358], ["H", 0.5, 0.8333, 0.3358], ["H", 0.6667, 0.6667, 0.3358], ["H", 0.6667, 0.1667, 0.3358], ["H", 0.8333, 0.5, 0.3358], ["H", 0.0, 0.8333, 0.3358], ["H", 1.0, 0.3333, 0.3358], ["Ga", 0.001, 0.5062, 0.9996], ["Ga", 0.1755, 0.835, 0.0005], ["Ga", 0.0031, 0.9964, 0.0003], ["Ga", 0.1743, 0.3366, 0.998], ["Ga", 0.3333, 0.6622, 0.0011], ["Ga", 0.3347, 0.1695, 0.006], ["Ga", 0.5049, 0.5057, 0.0001], ["Ga", 0.6699, 0.8355, 0.9985], ["Ga", 0.5065, 0.001, 0.9999], ["Ga", 0.667, 0.3338, 0.998], ["Ga", 0.8333, 0.6673, 0.0032], ["Ga", 0.8372, 0.1685, 0.9998], ["N", 0.1685, 0.6659, 0.0142], ["N", 0.3397, 0.0048, 0.0139], ["N", 0.1665, 0.1676, 0.0135], ["N", 0.3361, 0.4984, 0.0149], ["N", 0.5016, 0.8315, 0.013], ["N", 0.5031, 0.3365, 0.0131], ["N", 0.6685, 0.6713, 0.0143], ["N", 0.8381, 0.0015, 0.0129], ["N", 0.6704, 0.1698, 0.0129], ["N", 0.8321, 0.4967, 0.0137], ["N", 0.0071, 0.8326, 0.0141], ["N", 0.0064, 0.339, 0.0114], ["Ga", 0.1667, 0.6659, 0.0546], ["Ga", 0.3342, 0.9993, 0.0551], ["Ga", 0.1652, 0.1674, 0.0548], ["Ga", 0.3334, 0.4995, 0.0547], ["Ga", 0.5004, 0.8325, 0.054], ["Ga", 0.5023, 0.3356, 0.0547], ["Ga", 0.6662, 0.6678, 0.0547], ["Ga", 0.8334, 0.9998, 0.054], ["Ga", 0.6673, 0.1676, 0.0539], ["Ga", 0.8333, 0.4987, 0.0545], ["Ga", 0.0014, 0.8334, 0.0547], ["Ga", 0.0016, 0.3348, 0.0534], ["N", 0.0, 0.5, 0.0679], ["N", 0.1667, 0.8333, 0.0679], ["N", 0.0, 0.0, 0.0679], ["N", 0.1667, 0.3333, 0.0679], ["N", 0.3333, 0.6667, 0.0679], ["N", 0.3333, 0.1667, 0.0679], ["N", 0.5, 0.5, 0.0679], ["N", 0.6667, 0.8333, 0.0679], ["N", 0.5, 0.0, 0.0679], ["N", 0.6667, 0.3333, 0.0679], ["N", 0.8333, 0.6667, 0.0679], ["N", 0.8333, 0.1667, 0.0679], ["Ga", 0.0, 0.5, 0.109], ["Ga", 0.1667, 0.8333, 0.109], ["Ga", 0.0, 0.0, 0.109], ["Ga", 0.1667, 0.3333, 0.109], ["Ga", 0.3333, 0.6667, 0.109], ["Ga", 0.3333, 0.1667, 0.109], ["Ga", 0.5, 0.5, 0.109], ["Ga", 0.6667, 0.8333, 0.109], ["Ga", 0.5, 0.0, 0.109], ["Ga", 0.6667, 0.3333, 0.109], ["Ga", 0.8333, 0.6667, 0.109], ["Ga", 0.8333, 0.1667, 0.109], ["N", 0.1667, 0.6667, 0.1224], ["N", 0.3333, 1.0, 0.1224], ["N", 0.1667, 0.1667, 0.1224], ["N", 0.3333, 0.5, 0.1224], ["N", 0.5, 0.8333, 0.1224], ["N", 0.5, 0.3333, 0.1224], ["N", 0.6667, 0.6667, 0.1224], ["N", 0.8333, 1.0, 0.1224], ["N", 0.6667, 0.1667, 0.1224], ["N", 0.8333, 0.5, 0.1224], ["N", 0.0, 0.8333, 0.1224], ["N", 1.0, 0.3333, 0.1224], ["Ga", 0.1667, 0.6667, 0.1634], ["Ga", 0.3333, 1.0, 0.1634], ["Ga", 0.1667, 0.1667, 0.1634], ["Ga", 0.3333, 0.5, 0.1634], ["Ga", 0.5, 0.8333, 0.1634], ["Ga", 0.5, 0.3333, 0.1634], ["Ga", 0.6667, 0.6667, 0.1634], ["Ga", 0.8333, 1.0, 0.1634], ["Ga", 0.6667, 0.1667, 0.1634], ["Ga", 0.8333, 0.5, 0.1634], ["Ga", 0.0, 0.8333, 0.1634], ["Ga", 1.0, 0.3333, 0.1634], ["N", 0.0, 0.5, 0.1769], ["N", 0.1667, 0.8333, 0.1769], ["N", 0.0, 0.0, 0.1769], ["N", 0.1667, 0.3333, 0.1769], ["N", 0.3333, 0.6667, 0.1769], ["N", 0.3333, 0.1667, 0.1769], ["N", 0.5, 0.5, 0.1769], ["N", 0.6667, 0.8333, 0.1769], ["N", 0.5, 0.0, 0.1769], ["N", 0.6667, 0.3333, 0.1769], ["N", 0.8333, 0.6667, 0.1769], ["N", 0.8333, 0.1667, 0.1769], ["Ga", 0.0, 0.5, 0.2179], ["Ga", 0.1667, 0.8333, 0.2179], ["Ga", 0.0, 0.0, 0.2179], ["Ga", 0.1667, 0.3333, 0.2179], ["Ga", 0.3333, 0.6667, 0.2179], ["Ga", 0.3333, 0.1667, 0.2179], ["Ga", 0.5, 0.5, 0.2179], ["Ga", 0.6667, 0.8333, 0.2179], ["Ga", 0.5, 0.0, 0.2179], ["Ga", 0.6667, 0.3333, 0.2179], ["Ga", 0.8333, 0.6667, 0.2179], ["Ga", 0.8333, 0.1667, 0.2179], ["N", 0.1667, 0.6667, 0.2313], ["N", 0.3333, 1.0, 0.2313], ["N", 0.1667, 0.1667, 0.2313], ["N", 0.3333, 0.5, 0.2313], ["N", 0.5, 0.8333, 0.2313], ["N", 0.5, 0.3333, 0.2313], ["N", 0.6667, 0.6667, 0.2313], ["N", 0.8333, 1.0, 0.2313], ["N", 0.6667, 0.1667, 0.2313], ["N", 0.8333, 0.5, 0.2313], ["N", 0.0, 0.8333, 0.2313], ["N", 1.0, 0.3333, 0.2313], ["H", 0.3333, 1.0, 0.2527], ["H", 0.1667, 0.1667, 0.2527], ["H", 0.3333, 0.5, 0.2527], ["H", 0.5, 0.8333, 0.2527], ["H", 0.6667, 0.6667, 0.2527], ["H", 0.6667, 0.1667, 0.2527], ["H", 0.8333, 0.5, 0.2527], ["H", 0.0, 0.8333, 0.2527], ["H", 1.0, 0.3333, 0.2527], ["O", 0.346, 0.7994, 0.9219], ["O", 0.3297, 0.1079, 0.6981], ["O", 0.845, 0.177, 0.9622], ["O", 0.6857, 0.858, 0.9607], ["Si", 0.6106, 0.6305, 0.7901], ["Mg", 0.4551, 0.3501, 0.8728], ["Mg", 0.2628, 0.7347, 0.8848], ["Si", 0.824, 0.7208, 0.6537], ["O", 0.5315, 0.5473, 0.8749], ["O", 0.4721, 0.335, 0.6714], ["O", 0.1294, 0.6341, 0.6694], ["Si", 0.1919, 0.5769, 0.8038], ["Si", 0.5622, 0.016, 0.6585], ["O", 0.6988, 0.5624, 0.6612], ["O", 0.5567, 0.2673, 0.7842], ["O", 0.2, 0.8439, 0.7072], ["Si", 0.8331, 0.925, 0.766], ["Si", 0.7834, 0.0793, 0.8189], ["O", 0.8434, 0.4927, 0.8343], ["O", 0.9992, 0.5572, 0.9605], ["O", 0.822, 0.6633, 0.9656], ["O", 0.1457, 0.6062, 0.7743], ["O", 0.0576, 0.5743, 0.7225], ["O", 0.2134, 0.8816, 0.8852], ["O", 0.4966, 0.5256, 0.9625], ["Si", 0.9035, 0.386, 0.8339], ["O", 0.7954, 0.8238, 0.6733], ["O", 0.726, 0.2481, 0.9196], ["O", 0.9082, 0.7343, 0.8074], ["O", 0.8147, 0.2431, 0.816], ["Mg", 0.1805, 0.6348, 0.9385], ["O", 0.2339, 0.8295, 0.9648], ["O", 0.2426, 0.3107, 0.7682], ["O", 0.2818, 0.5006, 0.8043], ["O", 0.1195, 0.3054, 0.8704], ["O", 0.5584, 0.7074, 0.7031], ["O", 0.3982, 0.943, 0.6678], ["O", 0.9875, 0.1701, 0.6754], ["O", 0.9701, 0.7331, 0.661], ["Si", 0.0151, 0.9194, 0.9339], ["O", 0.6489, 0.9531, 0.676], ["O", 0.3765, 0.3266, 0.8158], ["Mg", 0.6993, 0.3022, 0.7567], ["O", 0.6395, 0.5171, 0.8085], ["O", 0.1454, 0.3076, 0.6287], ["O", 0.3221, 0.5184, 0.7314], ["O", 0.9898, 0.9482, 0.7733], ["Si", 0.446, 0.2689, 0.7023], ["O", 0.7422, 0.0262, 0.9146], ["O", 0.5376, 0.2745, 0.8408], ["O", 0.0464, 0.9898, 0.9638], ["O", 0.2222, 0.3449, 0.9606], ["Si", 0.0398, 0.3763, 0.8876], ["O", 0.9056, 0.3435, 0.8669], ["O", 0.0878, 0.0489, 0.8546], ["O", 0.9708, 0.2745, 0.9145], ["Si", 0.4716, 0.6317, 0.8921], ["O", 0.1806, 0.8148, 0.6262], ["O", 0.5909, 0.2872, 0.7166], ["O", 0.5531, 0.6977, 0.8111], ["O", 0.883, 0.0987, 0.8473], ["O", 0.0639, 0.4846, 0.8247], ["Si", 0.4553, 0.1159, 0.8552], ["O", 0.3618, 0.0484, 0.9291], ["O", 0.5795, 0.3736, 0.9045], ["O", 0.395, 0.3399, 0.7242], ["Si", 0.4065, 0.578, 0.6442], ["Si", 0.0135, 0.822, 0.7814], ["Mg", 0.8734, 0.1154, 0.708], ["O", 0.9723, 0.5517, 0.6241], ["Mg", 0.7128, 0.5791, 0.8905], ["O", 0.5032, 0.5193, 0.7666], ["O", 0.8072, 0.7424, 0.6207], ["O", 0.3524, 0.1474, 0.8773], ["Si", 0.0102, 0.5781, 0.7546], ["Si", 0.0666, 0.6833, 0.6442], ["O", 0.1074, 0.2369, 0.8173], ["Si", 0.9135, 0.6605, 0.8357], ["Si", 0.2276, 0.8479, 0.8211], ["O", 0.3267, 0.7129, 0.7047], ["O", 0.304, 0.6069, 0.9636], ["O", 0.8768, 0.446, 0.7657], ["O", 0.553, 0.7257, 0.6479], ["O", 0.5113, 0.9935, 0.9621], ["O", 0.3466, 0.5178, 0.6749], ["O", 0.8266, 0.9776, 0.736], ["Si", 0.9133, 0.6264, 0.9456], ["Si", 0.0023, 0.1718, 0.6424], ["O", 0.6104, 0.7521, 0.9085], ["O", 0.8652, 0.8799, 0.9205], ["Si", 0.6769, 0.3596, 0.9274], ["Mg", 0.0393, 0.8778, 0.8715], ["Si", 0.3891, 0.6108, 0.7038], ["O", 0.0064, 0.0344, 0.629], ["O", 0.1236, 0.5379, 0.898], ["Si", 0.3701, 0.9187, 0.9441], ["O", 0.4715, 0.4811, 0.6282], ["Mg", 0.4892, 0.7873, 0.8332], ["Si", 0.7198, 0.8763, 0.9284], ["O", 0.7326, 0.756, 0.7714], ["O", 0.1272, 0.0241, 0.9108], ["Si", 0.6287, 0.1641, 0.7076], ["O", 0.6372, 0.1702, 0.6735], ["O", 0.5656, 0.004, 0.6254], ["O", 0.6361, 0.9826, 0.8342], ["O", 0.6459, 0.347, 0.9605], ["Si", 0.2715, 0.0268, 0.9013], ["O", 0.0894, 0.7515, 0.8413], ["O", 0.996, 0.7181, 0.7564], ["O", 0.5428, 0.0784, 0.8753], ["Si", 0.349, 0.4958, 0.9501], ["Si", 0.368, 0.4224, 0.7483], ["Si", 0.5731, 0.4281, 0.6468], ["O", 0.3532, 0.9895, 0.834], ["Si", 0.3493, 0.9724, 0.6981], ["Si", 0.5343, 0.3473, 0.8089], ["O", 0.1735, 0.8842, 0.7933], ["Si", 0.1698, 0.6863, 0.7011], ["O", 0.8622, 0.7006, 0.8644], ["O", 0.0208, 0.773, 0.9299], ["O", 0.7622, 0.1989, 0.7255], ["Si", 0.0561, 0.1691, 0.8484], ["Si", 0.6418, 0.8035, 0.6763], ["O", 0.8665, 0.1728, 0.6277], ["O", 0.4882, 0.0192, 0.7177], ["Mg", 0.7057, 0.0663, 0.8728], ["O", 0.3619, 0.5253, 0.9162], ["O", 0.2904, 0.7384, 0.818], ["O", 0.6159, 0.3474, 0.6251], ["O", 0.4121, 0.7044, 0.8711], ["O", 0.3111, 0.6087, 0.6242], ["O", 0.8094, 0.018, 0.791], ["Si", 0.8219, 0.1851, 0.93], ["O", 0.8161, 0.5225, 0.9207], ["Si", 0.2511, 0.3404, 0.8015]]}, "definitions": "The barrier for holes is the channel's valence edge less the insulator's, and that for electrons is the insulator's conduction edge less the channel's. By our own rule, the glass's valence edge passes over one filled level for every 20 anions, which in oxides usually puts it 0.2 to 0.7 eV under the highest, and with nitrogen can put it further. Its conduction edge passes over up to as many empty levels that are spread over fewer than ten atoms.", "run_times": ["r²SCAN and HSE06 on the channel's crystal (4 atoms): 11 s on 16 vCPUs (Intel Xeon).", "melt, quench and vibrations of the glass with PET-MAD, 6 runs (112 atoms): 4,597 to 8,632 s each on 4 vCPUs (AMD EPYC).", "r²SCAN relaxation of the glass in the DFT code, 6 runs (112 atoms): 106 to 1,488 s each on 16 vCPUs (AMD EPYC, Intel Xeon).", "levels of the glass in the DFT code, once with HSE06 and twice with dielectric-dependent PBE0, 6 runs (112 atoms): 199 to 477 s each on 16 vCPUs (AMD EPYC, Intel Xeon).", "melt and quench of the insulator on the channel with PET-MAD, 10 runs (303 atoms): 813 to 2,478 s each on 16 vCPUs (AMD EPYC, Intel Xeon).", "r²SCAN relaxation of the stack in the DFT code, 10 runs (393 atoms): 374 to 812 s each on 16 vCPUs (AMD EPYC, Intel Xeon)."]}